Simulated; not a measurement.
{"formula": "C15H10N2O2S", "space_group": "Cc", "property": "orbital make-up of the electronic states", "method": {"name": "r²SCAN+rVV10, with Löwdin's projections of the states", "program": "our DFT code", "known_error": "In our tests on 61 crystals, our DFT code and VASP agreed within 0.05 eV on a centre and 1 point on a share nine times in ten, but another choice of orbitals often changes a share by 10 to 60% of itself, and typically moves a centre by 0.1 eV, or by 0.3 for an early metal's d and 0.7 for a metal's p."}, "notes": ["Our DFT code projects the states on free atoms' orbitals, made orthogonal by Löwdin's method, and our own script averages over energy, so counts and shares are approximate.", "A shell's centre is the mean energy of the middle 80% of its filled states, over all its element's atoms, and its marks are the means around their 10% and 90% points. Its count includes its share of the bonds, so a formally empty shell has one too.", "What a shell has below the lowest energy that is counted, as in the 2s bands of N, O and F, is left out, so its count can be short.", "Energies are from the valence-band top, and states are counted down to −12 eV. A shell may have gaps between its marks, so its centre is a mean and needn't be a level. Weight in a distant band can pull a mark far out, and the centre too.", "The shares of the highest filled and the lowest empty state are means over any states that are degenerate with them. Those within 0.3 eV can differ, since a flatter band nearby can outweigh that state.", "The rest of the states lies in shells that aren't named, such as most elements' outer s, or in no orbital, as between the atoms.", "The remaining notes are on the crystal's structure and ground state.", "In a crystal of molecules, the gap in r²SCAN+rVV10 was typically 35 to 45% narrower than by G₀W₀ in our tests."], "structure": {"cell": {"a": 10.568, "b": 15.269, "c": 8.41, "beta": 109.67}, "sites": [["C", "4a", 0, -0.0027, 0], ["C", "4a", 0.016, 0.2913, 0.3681], ["C", "4a", 0.0451, 0.2818, 0.5413], ["C", "4a", 0.1817, 0.4092, 0.0791], ["C", "4a", 0.1938, 0.4998, 0.5971], ["C", "4a", 0.2074, 0.0797, 0.6001], ["C", "4a", 0.2707, 0.3535, 0.194], ["C", "4a", 0.2957, 0.4619, 0.7307], ["C", "4a", 0.3194, 0.1215, 0.8604], ["C", "4a", 0.3509, 0.1318, 0.0343], ["C", "4a", 0.3715, 0.3918, 0.3275], ["C", "4a", 0.3836, 0.482, 0.345], ["C", "4a", 0.403, 0.1601, 0.7792], ["C", "4a", 0.4636, 0.1802, 0.1231], ["C", "4a", 0.4786, 0.3513, 0.4684], ["H", "4a", 0.0777, 0.2609, 0.3038], ["H", "4a", 0.1014, 0.3817, 0.9744], ["H", "4a", 0.131, 0.0239, 0.3671], ["H", "4a", 0.1322, 0.2441, 0.6138], ["H", "4a", 0.1226, 0.458, 0.5056], ["H", "4a", 0.2609, 0.2831, 0.1798], ["H", "4a", 0.2861, 0.1035, 0.0968], ["H", "4a", 0.3052, 0.3913, 0.7448], ["H", "4a", 0.4721, 0.461, 0.0948], ["H", "4a", 0.4868, 0.191, 0.2571], ["O", "4a", 0.0464, 0.0838, 0.0736], ["O", "4a", 0.5099, 0.2754, 0.498], ["N", "4a", 0.1057, 0.0475, 0.4661], ["N", "4a", 0.21, 0.0757, 0.756], ["S", "4a", 0.3381, 0.1373, 0.5633]], "relaxed_in": "r²SCAN+rVV10", "starting_structure": "a measured one from the Crystallography Open Database"}, "values": {"filled_shells": {"C 2p": {"electrons_per_atom": 2.7, "centre_eV": -5.09, "lower_mark_eV": -9.7, "upper_mark_eV": -1.3}, "H 1s": {"electrons_per_atom": 0.7, "centre_eV": -5.98, "lower_mark_eV": -10.0, "upper_mark_eV": -3.2}, "O 2p": {"electrons_per_atom": 4.4, "centre_eV": -4.26, "lower_mark_eV": -8.5, "upper_mark_eV": -1.5}, "N 2p": {"electrons_per_atom": 3.6, "centre_eV": -4.71, "lower_mark_eV": -9.9, "upper_mark_eV": -0.8}, "S 3p": {"electrons_per_atom": 3.8, "centre_eV": -3.4, "lower_mark_eV": -7.4, "upper_mark_eV": -0.5}}, "shares_within_0.3_eV_of_the_valence_band_top_percent": {"C 2p": 60, "N 2p": 30, "S 3p": 5, "O 2p": 3, "the rest": 2}, "shares_within_0.3_eV_of_the_conduction_band_bottom_percent": {"C 2p": 78, "O 2p": 16, "H 1s": 1, "N 2p": 1, "the rest": 4}, "shares_of_the_highest_filled_state_percent": {"C 2p": 61, "N 2p": 30, "S 3p": 4, "O 2p": 3, "the rest": 2}, "shares_of_the_lowest_empty_state_percent": {"C 2p": 77, "O 2p": 17, "H 1s": 1, "N 2p": 1, "the rest": 4}}, "ground_state": {"method": "r²SCAN+rVV10", "program": "our DFT code", "energy_above_hull_meV_per_atom": 220, "magnetic_order": "none"}, "notes_on_the_results": {"notes": ["The remaining notes are on the crystal's structure and ground state.", "Its volume ends 6% smaller than in the measured structure from which it began. The calculation leaves out thermal and zero-point expansion."]}, "run_times": {"this_property": ["Our DFT code, r²SCAN+rVV10 single point with density of states (60 atoms, 36 k-points, 7×7×7 k-mesh for the density of states): 3.3 min on 16 vCPUs (AMD EPYC)."]}}